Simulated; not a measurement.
{"formula": "CeSb3S6", "space_group": "P2_1/m", "property": "relaxed structure and formation energy", "method": {"name": "r²SCAN+rVV10", "program": "dft", "known_error": "On crystals of molecules or chains in our tests, it missed measured formation enthalpies by 0.07 eV per atom and volumes by 3% on average. Its competing phases and elements may have used any of our builds. Put on one zero, their energies agreed within 0.13 meV per atom in nine of ten, but about one magnetic run in fifty ended in another state."}, "notes": ["The values with spin–orbit coupling rest on a further run, with no atom moved and the spins started along c. All the others leave it out.", "The hull is built from a list of measured and predicted phases of these elements, in the same method. Most of those were relaxed by a learned potential and then loosely by DFT, which in a few left the potential's cell as it was.", "A label such as Sb1 counts that element's sites, in the structure's order.", "The formation energy is relative to fcc Ce, rhombohedral Sb and orthorhombic S₈.", "Our list of phases has no other structure of this formula, so none was compared.", "r²SCAN leaves the 4f electron of trivalent Ce at the Fermi level, which can make an insulator a metal. A partly filled 4f shell has several states in r²SCAN, and a calculation can end in one that is up to 0.1 eV per atom above the lowest.", "Its two gaps alone don't show whether spin–orbit coupling has inverted the bands.", "Beside the open 4f shell of trivalent Ce, Eu or Yb, the gap in r²SCAN+rVV10 usually opens at the 4f levels, and was 4 to 8 times too narrow in our tests on five oxides.", "r²SCAN+rVV10 can choose the wrong magnetic order, or give one to a crystal that really has none.", "The moment on Ce is the spin alone, without the orbital moment, which opposes the spin and is usually larger."], "caution": "Some of these results are doubtful; see the notes after them.", "structure": {"cell": {"a": 11.372, "b": 3.876, "c": 11.613, "beta": 99.63}, "sites": [["Ce", "2e", 0.1847, 0.25, 0.0248], ["Sb", "2e", 0.3368, 0.25, 0.415], ["Sb", "2e", 0.5819, 0.25, 0.1637], ["Sb", "2e", 0.9733, 0.25, 0.699], ["S", "2e", 0.1212, 0.25, 0.447], ["S", "2e", 0.2724, 0.25, 0.7901], ["S", "2e", 0.6214, 0.25, 0.4432], ["S", "2e", 0.619, 0.25, 0.9611], ["S", "2e", 0.7881, 0.25, 0.7805], ["S", "2e", 0.9594, 0.25, 0.1189]], "relaxed_in": "r²SCAN+rVV10", "before_relaxation": {"source": "a calculated one from the Alexandria database", "space_group": "P2_1/m", "cell": {"a": 11.541, "b": 3.919, "c": 11.882, "beta": 102.3}, "sites": [["Ce", "2e", 0.1845, 0.25, 0.0281], ["Sb", "2e", 0.3402, 0.25, 0.4207], ["Sb", "2e", 0.5937, 0.25, 0.1573], ["Sb", "2e", 0.967, 0.25, 0.7057], ["S", "2e", 0.1221, 0.25, 0.4419], ["S", "2e", 0.26, 0.25, 0.7976], ["S", "2e", 0.6138, 0.25, 0.4373], ["S", "2e", 0.6202, 0.25, 0.9549], ["S", "2e", 0.783, 0.25, 0.7819], ["S", "2e", 0.9619, 0.25, 0.1111]]}}, "values": {"formation_energy_eV_per_atom": -0.84, "energy_above_hull_meV_per_atom": 10, "cohesive_energy_eV_per_atom": 3.96, "band_gap_eV": 0.1, "gap_is_direct": false, "least_direct_gap_eV": 0.13, "density_g_per_cm3": 4.59, "volume_Å3_per_atom": 25.23, "magnetic_order": "ferromagnetic", "kind_of_order_is_decided_in_this_method": false, "net_moment_μB_per_formula_unit": 1.0, "formation_energy_with_spin_orbit_eV_per_atom": -0.831, "band_gap_with_spin_orbit_eV": 0.07, "dimensions_of_bonding": 1, "is_polar": false, "nearest_neighbours_Å": {"Sb–S": 2.45, "Ce–S": 2.88}, "neighbours": {"Ce": "8 S at 2.88 to 3.06 Å", "Sb1 and Sb2": "6 S (3 at 2.46 to 2.55 and 3 at 3.14 to 3.20 Å) [SbS₃ trigonal pyramid]", "Sb3": "5 S (1 at 2.45, 2 at 2.68 and 2 at 2.88 Å) [1 more S at 3.39 Å]", "S1": "3 Sb (1 at 2.54 and 2 at 2.68 Å)", "S2": "2 Sb at 2.55 Å (99° apart) and 1 Ce at 3.06 Å", "S3": "4 Sb (2 at 2.54 and 2 at 3.20 Å, the nearest two 100° apart)", "S4 and S5": "3 Sb (1 at 2.45 to 2.46 and 2 at 3.14 to 3.16 Å) and 2 Ce at 2.94 to 2.95 Å", "S6": "2 Sb at 2.88 Å and 3 Ce (2 at 2.88 and 1 at 2.95 Å)"}, "shortest_distances_of_other_pairs_Å": {"Ce–Ce": 3.88, "Sb–Sb": 3.88}, "lowest_mixture_of_other_formulas": [{"formula": "Sb2S3", "space_group": "Pnma", "share_of_atoms": 0.722, "formation_energy_eV_per_atom": -0.319, "structure_is_from": "the Materials Project"}, {"formula": "Ce3S5", "space_group": "Pnma", "share_of_atoms": 0.267, "formation_energy_eV_per_atom": -2.321, "structure_is_by_analogy": true}, {"formula": "Sb", "share_of_atoms": 0.011}], "energy_above_that_mixture_meV_per_atom": 10}, "notes_on_the_results": {"notes": ["DFT reaches this structure both by itself and after a learned potential has taken the relaxation's first steps. No distortion of lower symmetry was looked for, except any that an order of spins or orbitals brings, so the crystal may be unstable against one.", "Through its 8 S, Ce shares faces with 2 Ce, edges with 2 Ce and 7 Sb, and corners with 6 Sb. Through its 6 S, Sb1 shares edges with 1 Ce and 6 Sb, and corners with 2 Ce and 3 Sb (Sb–S–Sb 86 to 130°). Through its 6 S, Sb2 shares edges with 3 Ce and 4 Sb, and corners with 2 Ce and 3 Sb (Sb–S–Sb 86 to 130°). Through its 5 S, Sb3 shares edges with 3 Ce and 4 Sb, and corners with 2 Ce.", "The strongest bonds, judged by their lengths, form chains, and the shortest contact between those is Sb–S at 3.16 Å.", "The magnetic order is undecided, since the lowest states are too close to rank with confidence.", "A distortion to a lower symmetry shifts atoms by up to 0.02 Å, which is averaged out in the structure that is given.", "The band gap runs from the top of the valence bands at the zone-boundary point k = (0.5, 0, −0.5) in the majority spin to the bottom of the conduction bands at the zone-boundary point k = (0.5, 0, 0) in the other. At their nearest, the two edges' k-points lie 0.27 Å⁻¹ apart. The least direct gap within one spin lies at the zone-boundary point k = (0.5, 0, 0). Here k is in the reciprocal axes of the conventional cell."]}, "run_times": {"relaxation_and_ground_state": ["The learned potential PET-MAD, first guess at the structure, which DFT may not use (20 atoms): 16 s on 4 vCPUs (AMD EPYC).", "r²SCAN+rVV10 single point, 12 runs (spin-polarised): from 29 s (20 atoms, 20 k-points) to 4.4 min (20 atoms, 64 k-points, light settings) on 16 vCPUs, summing to 24 min.", "r²SCAN+rVV10 relaxation, 3 runs (20 atoms, spin-polarised): from 3.0 min (200 k-points, 2 steps) to 13 min (84 k-points, 15 steps) on 16 vCPUs, summing to 22 min.", "r²SCAN+rVV10 single point, 7 runs: from 12 s (20 atoms, 64 k-points, light settings) to 1.8 min (40 atoms, 32 k-points, spin-polarised, light settings) on 16 vCPUs, summing to 6.8 min.", "r²SCAN+rVV10 relaxation, 4 runs (40 atoms, spin-polarised): from 71 s (48 k-points, 2 steps) to 12 min (48 k-points, 5 steps) on 16 vCPUs, summing to 24 min.", "r²SCAN+rVV10 single point with band energies, 3 runs (20 atoms, spin-polarised): from 55 s (28 k-points, bands at 13 k-points) to 2.0 min (90 k-points, bands at 15 k-points) on 16 vCPUs, summing to 4.0 min.", "r²SCAN+rVV10+SOC single point with band energies, 2 runs (20 atoms, 28 k-points): 65 s (with a search for the band edges over many further k-points) and 4.1 min (bands at 13 k-points) on 16 vCPUs.", "Together these used 23 vCPU-hours."]}}